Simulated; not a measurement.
{"formula": "HfO2", "space_group": "P2_1/c", "property": "relaxed structure and ground state", "method": {"name": "r²SCAN", "program": "VASP 6.6.1", "in_general": "The crystal is relaxed with density functional theory in VASP, a plane-wave PAW code, using r²SCAN, a meta-GGA functional, with spin. DFT starts from a learned potential's guess (PET-MAD or PET-OMat) where that lies near the starting structure, and from the starting structure too where the guess goes far. A few collinear magnetic orders are tried wherever a moment survives, and the relaxation keeps the starting symmetry unless such an order lowers it. All this is at 0 K, for perfectly ordered crystals, without zero-point energy, spin–orbit coupling, a Hubbard U or long-range dispersion forces. VASP gives the energies, forces and stresses, and our own optimiser moves the atoms and the cell, with the stress corrected for the finite cutoff.", "caveats": ["In tests, the formation energies of hafnium's oxides and nitrides differed by up to 0.07 eV per atom between programs that used the same functional."]}, "values": {"volume_Å3_per_atom": 11.49, "density_g_per_cm3": 10.14, "formation_energy_eV_per_atom": -3.839, "cohesive_energy_eV_per_atom": 7.85, "band_gap_eV": 4.54, "least_direct_gap_eV": 4.61, "magnetic_order": "none"}, "structure": {"cell": {"a": 5.11, "b": 5.179, "c": 5.286, "beta": 99.55}, "sites": [["Hf", "4e", 0.2235, 0.0419, 0.2922], ["O", "4e", 0.052, 0.7421, 0.5207], ["O", "4e", 0.4294, 0.1649, 0.6571]], "relaxed_in": "r²SCAN", "starting_structure": "a measured one from the Crystallography Open Database", "before_relaxation": {"space_group": "P2_1/c", "cell": {"a": 5.118, "b": 5.186, "c": 5.284, "beta": 99.35}, "sites": [["Hf", "4e", 0.2245, 0.0397, 0.292], ["O", "4e", 0.0513, 0.7419, 0.5199], ["O", "4e", 0.4258, 0.1684, 0.6533]]}}, "measured": ["Measured at an unlisted temperature: a = 5.118 Å, b = 5.186 Å, c = 5.284 Å and β = 99.35° (Journal of Solid State Chemistry 179, 512, 2006; COD 1528988). The relaxed volume is 0.3% smaller. In the measured cell, the relaxed fractional coordinates put every atom within 0.04 Å of its measured place."], "notes_on_the_results": {"notes": ["Relaxed HfO₂: space group P2_1/c, 12 atoms in the primitive cell, 11.49 Å³ per atom, 10.14 g/cm³", "Neighbours: Hf has 7 O at 2.04 to 2.24 Å. O1 has 4 Hf at 2.14 to 2.24 Å. O2 has 3 Hf (1 at 2.04, 1 at 2.05 and 1 at 2.14 Å). The shortest Hf–Hf distance is 3.31 Å.", "Formation energy: −3.839 eV per atom, from hcp Hf (space group P6_3/mmc) and O₂ molecules.", "Cohesive energy: 7.85 eV per atom, from free atoms. The elements' own are Hf 6.43, O 2.81. These all leave out spin–orbit coupling, which usually lowers a free atom's energy more than a bound one's, and so would probably lower the crystal's cohesive energy.", "Magnetism: no moments survive from a start with parallel spins.", "Band gap (r²SCAN): 4.54 eV, indirect, from Γ to the zone-boundary point k = (0.5, 0, 0). The least direct gap is 4.61 eV, at a point near k = (0.45, 0, 0.13). Here k is in the reciprocal axes of the conventional cell."]}, "run_times": {"this_calculation": ["VASP, r²SCAN single point, 2 runs (12 atoms): 3.2 min (36 k-points, spin-polarised, light settings) and 4.7 min (144 k-points) on 4 vCPUs.", "The learned potential PET-OMat, finite-difference Hessian to precondition DFT's relaxation (12 atoms): 10 s on 4 vCPUs (AMD EPYC).", "VASP, r²SCAN relaxation (12 atoms, 36 k-points, 2 steps): 2.1 min on 4 vCPUs (AMD EPYC).", "VASP, r²SCAN single point with band energies (12 atoms, 72 k-points, bands at 179 k-points): 4.7 min on 16 vCPUs (Intel Xeon).", "Together these used 1.9 vCPU-hours."]}}